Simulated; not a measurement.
{"subject": "SnO₂ with Zr on 4.17% of the Sn sites (1.1×10²¹ cm⁻³)", "series": ["Dopants on 4.17% of the Sn sites of SnO₂ (1.1×10²¹ cm⁻³)", "Zr on Sn in SnO₂"], "host": {"name": "SnO₂", "space_group": "P4_2/mnm", "conventional_vectors_ang": {"a": [4.759, 0.0, 0.0], "b": [0.0, 4.759, 0.0], "c": [0.0, 0.0, 3.201]}, "about": "Its lattice was relaxed beforehand in our DFT code, with r²SCAN.", "conduction_edge_at": "Γ", "valence_edge_at": "Γ"}, "cell": {"about": "One neutral dopant in a periodic cell with the undoped lattice, so the dopants form an ordered array, all of them substitutional, with no pairs, clusters or compensating defects. It doesn't show whether so much can be dissolved, or how much of it would be active in a real sample. In particular, one neutral dopant can't form a negative DX centre by taking another's electron.", "formula": "Sn23O48Zr", "nearest_dopants_apart_ang": 9.5, "vectors_ang": [[0.0, 9.519, 0.0], [-9.519, 0.0, 0.0], [4.759, 4.759, 9.603]]}, "structure": {"method": "r²SCAN in VASP 6.6.1 (our patched build), on a k-mesh of 3×3×3, through Γ, with our own optimiser. PBEsol first relaxed 6 starts with no symmetry in a cell of 72 atoms: the dopant on its site, with its neighbours moved out or in, with a bond broken in either of two ways, and shaken. r²SCAN then relaxed the lowest few there, each with the symmetry that it nearly had, and the best once more with no symmetry and a bond stretched. A form with less symmetry is taken only if it's lower by about 0.03 eV. In r²SCAN, a dopant whose valence differs from the replaced atom's began with a moment, and unless one is given lost it, or was lower without it. A hybrid's own relaxation, which wasn't run, might trap a carrier that this leaves free.", "site": "Sn site, beside 6 O", "point_group": "mmm", "keeps_the_site's_symmetry": true, "dopant's_move_ang": 0.0, "bonds_ang": ["O 2.087", "O 2.087", "O 2.094", "O 2.094", "O 2.094", "O 2.094"], "the_replaced_atom's_bonds_ang": ["O 2.058", "O 2.058", "O 2.067", "O 2.067", "O 2.067", "O 2.067"], "atoms_near_the_dopant_ang": ["Zr 0.000 0.000 0.000", "O 1.476 1.476 0.000", "O -1.476 -1.476 0.000", "O -0.933 0.933 1.627", "O -0.933 0.933 -1.627", "O 0.933 -0.933 1.627", "O 0.933 -0.933 -1.627", "Sn 0.000 0.000 -3.216", "Sn 0.000 0.000 3.216", "O -3.296 1.450 0.000", "O -1.450 3.296 0.000", "O 1.450 -3.296 0.000", "O 3.296 -1.450 0.000", "Sn -2.383 2.383 1.607", "Sn -2.383 2.383 -1.607", "Sn 2.383 -2.383 1.607", "Sn 2.383 -2.383 -1.607", "Sn 2.391 2.391 1.601", "Sn 2.391 2.391 -1.601", "Sn -2.391 -2.391 1.601", "Sn -2.391 -2.391 -1.601", "O 1.457 1.457 -3.197", "O -1.457 -1.457 3.197", "O -1.457 -1.457 -3.197", "O 1.457 1.457 3.197"]}, "lattice_strain": {"method": "r²SCAN in VASP 6.6.1 (our patched build): the doped cell's stress, less the undoped cell's and corrected for the plane waves' cutoff and the forces left on its atoms, over the host's stiffness. This is the strain that would free the cell, to first order, averaged over the dopant's orientations. It includes the free carriers' own effect. The bands below are at the undoped lattice, and the gap's further change is the undoped host's under this strain, in r²SCAN.", "known_error": "Against measured lattices, for 17 dopants in Si, Ge, diamond, GaAs, GaSb and two oxides, the median error in the strain over the dopants' density was 0.25 Å³, or 9%, with every sign right, which passed our check. In those oxides, Nb's in SrTiO₃ was 1% too large, and Sn's in In₂O₃ 37% too small. It has no layered host.", "mean_linear_strain_percent": 0.099, "by_axis_percent": {"across c": 0.105, "along c": 0.088}, "linear_strain_over_the_dopants'_density_ang3": 0.86, "gap's_further_change_eV": -0.034}, "bands": {"method": "Each method is a self-consistent run in VASP 6.6.1 (our patched build) on the structure above, with a Gaussian smearing of 0.08 eV and no spin–orbit coupling. Our own script unfolds its orbitals by projecting them on the host's Bloch states. A doped cell's band edge is where most of the weight of the host's edge state has gone, so the dopant's own states may lie in the gap beyond it. Where the dopant splits degenerate states, an edge or valley is the mean of those that fold onto one k-point of the cell. Changes are from the same cell with no dopant, and an edge's own shift is against the mean potential at the cores of the host's atoms beyond the dopant's neighbours. A share on an atom is that of the weight within all the atoms' spheres. Carriers count as free where over half of their orbital (or 35%, if that gives a whole number of them) lies on the host's few states nearest the edge, or nearly all on its nearest dozen, and the edge itself holds some. Two filled orbitals that share one such state evenly count as one. The plane waves reach 430 eV, with the PAW files O_GW, Sn_d and Zr_sv. The array folds host states near the conduction edge onto each other, and the dopant's self-consistent potential mixes them. The scattering potential is the root-mean-square matrix element between those that first become nearly level, about 1.50 eV from the edge and 0.65 Å⁻¹ apart, times the cell's volume. Where a second band is nearly level at the same wavevector, the mean includes the element with it too, which may be zero by symmetry. In the Born approximation the rate of scattering between them goes as its square. It isn't a mobility, and says nothing of scattering between other states. It's left out where the dopant mixes them strongly with further levels. Levels are from the doped cell's valence edge, and their ranges are over the k-points that were run. The dopant's own are the states with over a quarter of their weight on it, within the energies that were looked at.", "known_error": "For 11 isovalent dopants in tetrahedral hosts and In₂O₃, HSE06's change of gap, with the lattice free, always had the measured sign, and a median error of 0.02 eV, or 18% (15 to 34% in the meta-GGAs). It missed our check on the differences between one host's dopants. In our tests on F in ZnO and Al in Si, a cutoff of 620 eV with finer grids moved the meta-GGAs' change of gap, Fermi level and mass by at most 1%. For Al in 54 atoms of Si, a finer k-mesh moved HSE06's by 3%, 1% and under 1%. The array's shape matters. For 147 dopants in two shapes of cell, scaled to one concentration, r²SCAN's change of gap differed by a median of 0.012 eV (28% of it), and for one in ten by over 0.04 eV, or more than its own size.", "HSE06, a screened hybrid": {"k_mesh": "2×2×2, shifted off Γ", "spin": "It was run without spin.", "outcome": "It gives no free carriers.", "undoped_gap_eV": 2.828, "gap_change_eV": 0.184, "conduction_edge": {"shift_eV": 0.187, "weight_kept_percent": 94, "on_the_dopant_percent": 0.5}, "valence_edge": {"shift_eV": 0.003, "weight_kept_percent": 100, "on_the_dopant_percent": 0.0}, "gap_between_the_cell's_filled_and_empty_bands_at_the_k_points_run_eV": 3.012, "conduction_band_at_the_level_that_one_electron_for_each_dopant_would_reach": {"slope_over_the_undoped_band's": 0.96, "with_only_the_seven_nearest_put_down_to_the_array": 0.96, "with_the_array's_own_slowing": 0.93, "weight_kept_percent": 95, "on_the_dopant_percent": 0.3, "on_the_replaced_atom_when_undoped_percent": 2.3}, "scattering_potential_for_electrons_eV_ang3": 66.0, "dopant's_own_levels": [{"shell": "d", "lies": "in the conduction band", "mean_eV": 5.79, "range_eV": [5.72, 5.95], "filled_percent": 0, "on_the_dopant_percent": 51}], "energies_looked_at_eV": [-1.1, 6.5]}, "r²SCAN, a meta-GGA": {"k_mesh": "4×4×4, shifted off Γ", "spin": "It was run without spin.", "outcome": "It gives no free carriers.", "undoped_gap_eV": 1.787, "gap_change_eV": 0.189, "conduction_edge": {"shift_eV": 0.185, "weight_kept_percent": 93, "on_the_dopant_percent": 0.6}, "valence_edge": {"shift_eV": -0.004, "weight_kept_percent": 100, "on_the_dopant_percent": 0.0}, "gap_between_the_cell's_filled_and_empty_bands_at_the_k_points_run_eV": 1.976, "conduction_band_at_the_level_that_one_electron_for_each_dopant_would_reach": {"slope_over_the_undoped_band's": 0.96, "with_only_the_seven_nearest_put_down_to_the_array": 0.96, "with_the_array's_own_slowing": 0.93, "weight_kept_percent": 95, "on_the_dopant_percent": 0.4, "on_the_replaced_atom_when_undoped_percent": 2.2}, "scattering_potential_for_electrons_eV_ang3": 62.0, "dopant's_own_levels": [{"shell": "d", "lies": "in the conduction band", "mean_eV": 5.18, "range_eV": [4.35, 5.67], "filled_percent": 0, "on_the_dopant_percent": 56}], "energies_looked_at_eV": [-1.2, 5.5]}, "TASK, a meta-GGA made for band gaps": {"k_mesh": "4×4×4, shifted off Γ", "spin": "It was run without spin.", "outcome": "It gives no free carriers.", "undoped_gap_eV": 2.653, "gap_change_eV": 0.19, "conduction_edge": {"shift_eV": 0.185, "weight_kept_percent": 94, "on_the_dopant_percent": 0.5}, "valence_edge": {"shift_eV": -0.005, "weight_kept_percent": 100, "on_the_dopant_percent": 0.0}, "gap_between_the_cell's_filled_and_empty_bands_at_the_k_points_run_eV": 2.843, "conduction_band_at_the_level_that_one_electron_for_each_dopant_would_reach": {"slope_over_the_undoped_band's": 0.96, "with_only_the_seven_nearest_put_down_to_the_array": 0.95, "with_the_array's_own_slowing": 0.93, "weight_kept_percent": 95, "on_the_dopant_percent": 0.4, "on_the_replaced_atom_when_undoped_percent": 2.3}, "scattering_potential_for_electrons_eV_ang3": 67.0, "dopant's_own_levels": [{"shell": "d", "lies": "in the conduction band", "mean_eV": 5.95, "range_eV": [5.18, 6.42], "filled_percent": 0, "on_the_dopant_percent": 60}], "energies_looked_at_eV": [-1.2, 6.3]}, "LAK, a meta-GGA made for gaps and bonding": {"k_mesh": "4×4×4, shifted off Γ", "spin": "It was run without spin.", "outcome": "It gives no free carriers.", "undoped_gap_eV": 2.197, "gap_change_eV": 0.181, "conduction_edge": {"shift_eV": 0.178, "weight_kept_percent": 94, "on_the_dopant_percent": 0.6}, "valence_edge": {"shift_eV": -0.003, "weight_kept_percent": 100, "on_the_dopant_percent": 0.0}, "gap_between_the_cell's_filled_and_empty_bands_at_the_k_points_run_eV": 2.378, "conduction_band_at_the_level_that_one_electron_for_each_dopant_would_reach": {"slope_over_the_undoped_band's": 0.96, "with_only_the_seven_nearest_put_down_to_the_array": 0.96, "with_the_array's_own_slowing": 0.93, "weight_kept_percent": 95, "on_the_dopant_percent": 0.3, "on_the_replaced_atom_when_undoped_percent": 2.3}, "scattering_potential_for_electrons_eV_ang3": 62.0, "dopant's_own_levels": [{"shell": "d", "lies": "in the conduction band", "mean_eV": 4.62, "range_eV": [4.42, 4.69], "filled_percent": 0, "on_the_dopant_percent": 56}, {"shell": "d", "lies": "in the conduction band", "mean_eV": 5.59, "range_eV": [4.95, 5.9], "filled_percent": 0, "on_the_dopant_percent": 59}], "energies_looked_at_eV": [-1.2, 5.9]}, "agreement": "The methods agree on the number of free carriers. At the undoped lattice the gap widens in HSE06, r²SCAN, TASK and LAK."}, "run_times": ["PBEsol relaxation of a doped cell in VASP, 6 runs (72 atoms): 371 to 871 s each on 8 vCPUs (AMD EPYC, Intel Xeon).", "r²SCAN relaxation of a doped cell in VASP, 2 runs (72 atoms): 721 to 1,835 s each on 32 vCPUs (AMD EPYC).", "r²SCAN stress of the doped cell in VASP (72 atoms): 830 s on 32 vCPUs (AMD EPYC).", "r²SCAN stress of the undoped cell in VASP (72 atoms): 1,057 s on 32 vCPUs (AMD EPYC).", "r²SCAN bands of the doped cell in VASP (72 atoms): 714 s on 32 vCPUs (Intel Xeon).", "r²SCAN bands of the undoped cell in VASP (72 atoms): 1,164 s on 32 vCPUs (AMD EPYC).", "TASK bands of the doped cell in VASP (72 atoms): 712 s on 32 vCPUs (AMD EPYC).", "TASK bands of the undoped cell in VASP (72 atoms): 666 s on 32 vCPUs (AMD EPYC).", "LAK bands of the doped cell in VASP (72 atoms): 991 s on 32 vCPUs (AMD EPYC).", "LAK bands of the undoped cell in VASP (72 atoms): 1,071 s on 32 vCPUs (Intel Xeon).", "HSE06 bands of the doped cell in VASP (72 atoms): 5,402 s on 32 vCPUs (AMD EPYC).", "HSE06 bands of the undoped cell in VASP (72 atoms): 6,934 s on 32 vCPUs (AMD EPYC)."]}